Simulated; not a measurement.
{"formula": "Sr5Zn4Ga", "space_group": "P4/mmm", "property": "Bader charges", "method": {"name": "r²SCAN, with Bader's analysis of the density", "program": "our DFT code", "known_error": "In our tests on over 100 crystals, our DFT code's and VASP's mean charges of an element differed by 0.01 e in the median, and by about 0.3 e at most, in perchlorates, where our DFT code's match a calculation with all the electrons."}, "notes": ["A Bader charge is not an oxidation state: in a salt it's usually smaller, and in an alloy it also counts how the atoms share the space.", "Our own script averages the atoms' charges, and gives any maximum of the density on a bond between two like atoms of a non-metal or metalloid to those atoms.", "Electrons between the atoms, as in an electride, count as an atom's unless the density has a maximum there."], "structure": {"cell": {"a": 3.875, "c": 19.497}, "sites": [["Sr", "1a", 0, 0, 0], ["Sr", "2g", 0, 0, 0.2005], ["Sr", "2g", 0, 0, 0.4005], ["Zn", "2h", 0.5, 0.5, 0.099], ["Zn", "2h", 0.5, 0.5, 0.3005], ["Ga", "1d", 0.5, 0.5, 0.5]], "relaxed_in": "r²SCAN", "starting_structure": "a calculated one from the Alexandria database"}, "values": {"mean_charges_e": {"Sr": 1.24, "Zn": -1.21, "Ga": -1.36}, "mean_basin_volumes_Å3": {"Sr": 21.9, "Zn": 36.3, "Ga": 38.2}}, "ground_state": {"method": "r²SCAN", "program": "our DFT code", "energy_above_hull_meV_per_atom": 54, "magnetic_order": "none"}, "run_times": {"this_property": ["Our DFT code, r²SCAN single point with Bader charges (10 atoms, 324 k-points): 23 s on 4 vCPUs (AMD EPYC)."]}}